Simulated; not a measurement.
{"step": "CH3C(O)CC(CH3)O* → CH3C(O)CC(CH2)O* + H*", "face": "Ir(211)", "about": "Part of a network of reactions for the thermal atomic layer deposition of Ir on itself. The slab was cut from the crystal at rev-vdW-DF2's lattice (a = 3.859 Å), and is 8.5 Å thick, with its lowest 50% of atoms held. It has (111) terraces three atoms wide, between (100) steps. In rev-vdW-DF2's tests of this slab with Cl, CO and an adatom, a finer k-mesh than the energies' moved an energy of adsorption by up to 0.008 eV (0.4%), a wider cell (where the site was the same) by 0.009 eV (0.5%), and more held layers by 0.02 eV (1.2%), where the percentages are of those energies' mean size.", "method": "Plane-wave PAW DFT in our DFT code. rev-vdW-DF2 made the structures and vibrations, from starts that learned potentials proposed, and r²SCAN+rVV10, optB88-vdW and RPBE are single points on those structures. optB88-vdW is close kin to rev-vdW-DF2, so their agreement shows little, and RPBE has no dispersion, so it binds large fragments too weakly. A star marks what is adsorbed. Each fragment is alone in its cell on a clean face, where a film that grows is crowded and rough. Energies are electronic, with no zero-point energy unless they say so. The slab is Ir72, with its lowest 36 atoms held, in a cell of 1.09 nm² by 27.5 Å, with a dipole correction. Its k-mesh is 2×2 shifted for structures and 3×3 shifted for energies, which are extrapolated from a Gaussian smearing of 0.2 eV. Each energy had a search for lower electronic states. rev-vdW-DF2's also tested for a magnet, and the other methods have spin only where it found one. Wavenumbers are with the slab held still, so by the reduced mass the stretch of a bond to one of its atoms is too low, by up to about half where that atom is much the lighter. Reactants and products are each at their lowest found, and apart, from runs that aren't among those timed here. Atoms count as bonded within 1.22 times the sum of their covalent radii plus 0.1 Å, and hollows of different stacking aren't told apart.", "search": "The learned potential PET-MAD began 18 scans and 40 guesses with the bonds half made, and refined the lowest, which it also tried at 24 other places. Another learned potential climbed from 32 copies of the lowest tops. DFT tried 4 of the lowest paths, and a lower one may exist. Moves between sites and conformers are taken to be faster than the step. One calculator jumped between all these structures, which is the likely cause of any warning on its trajectory's energy.", "known_errors": ["Against 15 barriers of small molecules on Ru, Rh, Ir and NiAl, derived from measurements (three are those of functionals that match molecular beams, one of them RPBE), the mean absolute error was 0.41 eV (46% of the mean size) in rev-vdW-DF2, 0.50 (55%) in r²SCAN+rVV10, 0.35 (39%) in optB88-vdW and 0.16 (18%) in RPBE. On average rev-vdW-DF2 put the 7 from the gas 0.56 eV (77%) too low, the 5 splittings on the surface 0.29 eV (31%) too low and the 3 recombinations 0.28 eV (22%) too high. In rev-vdW-DF2, 29 differences between them of over 0.2 eV (0.87 on average) were 58% off, and 86% had the right sign. So rev-vdW-DF2 missed our pass mark (0.2 eV and 25%, with differences under 50% off and 85% right in sign). RPBE met it. Trends between faces are barely tested. No measured case had a halogen, a precursor or a large ligand, or was on Mo or a silicide.", "A random 162 steps were searched again on PET-MAD alone, about three times as hard and from another seed. In rev-vdW-DF2 its top was over 0.1 eV lower (about 14% of a typical barrier) in 24, and that much higher in 11. Only 10 of the lower ones were converged saddles that lead to the products, and those were at most 0.5 eV lower.", "As a test of the program alone, VASP made r²SCAN+rVV10 single points on the same structures for 1099 steps of smaller fragments without spin. Its barriers differed from our DFT code's by a mean 0.004 eV (0.6% of their mean size), and by at most 0.03."], "outcome": "The top is a saddle that was converged on DFT's forces, with a negative curvature along its mode. DFT relaxations from its two sides gave the structures before and after it. Those could stop at 0.05 eV/Å, so either may be a shelf and no true minimum.", "top_above_the_reactants_eV": {"rev-vdW-DF2": 0.86, "r²SCAN+rVV10": 0.89, "optB88-vdW": 0.89, "RPBE": 1.15, "range": "0.29 eV, 31% of their mean size (0.03 eV without RPBE)"}, "reaction_energy_eV": {"rev-vdW-DF2": -0.12, "r²SCAN+rVV10": -0.32, "optB88-vdW": 0.01, "RPBE": 0.61, "range": "0.93 eV, 351% of their mean size (0.33 eV without RPBE)", "signs": "differ, but only by RPBE's"}, "rates": {"about": "By transition-state theory, at kT/h over the highest in free energy of the top and the two sides, with no tunnelling, diffusion or count of equivalent paths. Where two fragments meet, a constant is per site, and is to be multiplied by both coverages. The adsorbate's atoms vibrate harmonically on a rigid slab, with imaginary modes and those under 50 cm⁻¹ raised to that, which understates the entropy of what is loosely bound.", "°C": [200, 300, 400], "forward": {"rev-vdW-DF2_zero_point_change_to_the_top_eV": -0.17, "rev-vdW-DF2_prefactor_over_the_top_at_300_°C_per_s": "8.1e+11", "log10_rate_constant_per_s": {"rev-vdW-DF2": [4.5, 5.8, 6.7], "r²SCAN+rVV10": [4.1, 5.5, 6.5], "optB88-vdW": [4.2, 5.6, 6.6], "RPBE": [1.4, 3.2, 4.6], "range": [3.1, 2.6, 2.1], "range_without_RPBE": [0.4, 0.3, 0.2]}}, "backward": {"rev-vdW-DF2_zero_point_change_to_the_top_eV": 0.0, "rev-vdW-DF2_prefactor_over_the_top_at_300_°C_per_s": "4.3e+12", "log10_rate_constant_per_s": {"rev-vdW-DF2": [2.1, 4.0, 5.3], "r²SCAN+rVV10": [-0.4, 1.9, 3.5], "optB88-vdW": [3.3, 4.9, 6.1], "RPBE": [6.8, 7.9, 8.6], "range": [7.2, 6.0, 5.1], "range_without_RPBE": [3.7, 3.0, 2.6]}}}, "in_rev-vdW-DF2": {"apart": {"CH3C(O)CC(CH3)O*": "O to 1 Ir (×2); C to 1 Ir", "CH3C(O)CC(CH2)O*": "C to 1 Ir; O to 1 Ir (×2); C to 2 Ir", "H*": "H to 2 Ir"}, "along_the_path": {"before": {"eV_against_the_top_on_the_structures_mesh": -0.85, "parting_C1–H3_Å": 1.1, "bonded": "O to 1 Ir (×2); C to 1 Ir"}, "top": {"eV_against_the_top_on_the_structures_mesh": 0.0, "parting_C1–H3_Å": 1.93, "bonded": "H to 1 Ir; O to 1 Ir (×2); C to 1 Ir"}, "after": {"eV_against_the_top_on_the_structures_mesh": -0.01, "parting_C1–H3_Å": 2.33, "bonded": "H to 1 Ir; O to 1 Ir (×2); C to 1 Ir"}}, "at_the_top": {"bonds_to_the_slab_Å": {"H3–Ir(s)": [1.65], "O6–Ir(s)": [1.98], "C7–Ir(s)": [1.96], "O13–Ir(s)": [2.0]}, "own_bonds_Å": {"C1–C5": 1.38, "C5–O6": 1.34, "C5–C7": 1.47, "C7–C8": 1.41, "C8–C9": 1.5, "C8–O13": 1.3}, "bader_charge_e": -0.73, "bader_charges_e": {"C1": -0.05, "C5": 0.6, "O6": -0.99, "C7": -0.18, "C8": 0.69, "C9": 0.02, "O13": -1.02}, "work_function_eV": {"clean": 5.53, "with_it": 4.88}, "d_band_centre_of_the_bonded_atoms_when_clean_eV": -2.0, "largest_move_of_a_slab_atom_Å": 0.09, "wavenumbers_cm-1": "105i 61 133 140 155 174 241 265 309 355 434 466 476 502 550 627 633 651 724 773 899 959 987 994 1012 1193 1283 1294 1337 1346 1420 1430 1442 1645 2939 3007 3059 3069 3171", "structure_Å": "C1 0.00 0.00 2.55; H2 -0.49 0.95 2.76; H3 0.58 0.70 0.85; H4 1.04 -0.13 2.85; C5 -0.74 -1.06 2.07; O6 -2.03 -0.82 1.78; C7 -0.17 -2.35 1.69; C8 0.87 -3.00 2.40; C9 1.29 -2.66 3.80; H10 1.48 -3.59 4.36; H11 0.54 -2.06 4.32; H12 2.24 -2.10 3.78; O13 1.52 -4.01 1.90; Ir(s) 1.02 1.27 -0.63; Ir(s) -2.87 -1.34 0.07; Ir(s) -0.80 -3.12 0.00; Ir(s) 1.35 -4.78 0.06"}}, "run_times": ["a search for a fragment's poses with the learned potential PET-MAD (85 atoms): 923 s on 16 vCPUs (AMD EPYC).", "a search for a step's saddles with the learned potential PET-MAD (85 atoms): 888 s on 16 vCPUs (AMD EPYC).", "rev-vdW-DF2 search for a saddle and its ends in our DFT code, with the learned potential PET-MAD choosing the steps, 2 runs (85 atoms): 552 to 950 s each on 16 vCPUs (AMD EPYC, Intel Xeon).", "rev-vdW-DF2 relaxation of a slab in our DFT code (72 atoms): 37 s on 16 vCPUs (AMD EPYC).", "rev-vdW-DF2 single point on a slab in our DFT code, with a search for lower electronic states, 3 runs (72 to 85 atoms): 43 to 546 s each on 16 vCPUs (AMD EPYC).", "r²SCAN+rVV10 single point on a slab in our DFT code, with a search for lower electronic states, 2 runs (72 to 85 atoms): 224 to 302 s each on 16 vCPUs (AMD EPYC).", "optB88-vdW single point on a slab in our DFT code, with a search for lower electronic states, 2 runs (72 to 85 atoms): 76 to 92 s each on 16 vCPUs (AMD EPYC, Intel Xeon).", "RPBE single point on a slab in our DFT code, with a search for lower electronic states, 2 runs (72 to 85 atoms): 53 to 67 s each on 16 vCPUs (AMD EPYC).", "searches for saddles and their ends with a learned potential, and not DFT (85 atoms): 45 s on one shared H100.", "rev-vdW-DF2 force constants of an adsorbate by finite differences in our DFT code, 3 runs (85 atoms): 539 to 1,161 s each on 16 vCPUs (AMD EPYC, Intel Xeon)."]}